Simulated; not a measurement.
{"subject": "Diffusion of one Fe adatom on Mg(0001)", "series": ["Adatoms on Mg(0001), in which the adatom changes", "Fe adatoms on metals' close-packed faces, in which the substrate's metal changes"], "substrate": "The cell has Mg₆₄ and one adatom, in 12.71 × 12.71 Å at 60°, and is 23.2 Å high. It was cut from the hcp crystal (a = 3.177 Å in r²SCAN+rVV10, and r²SCAN+rVV10's c/a of 1.618), with close-packed rows along x, and its lowest 32 atoms are held. The clean slab was relaxed in each semilocal method, also from one random shake, which found nothing lower by over 0.02 eV. No other reconstruction was tried, whatever the real face does.", "method": {"r²SCAN+rVV10": "Plane-wave PAW in the DFT code, with a cutoff of 510 eV (the middle of a smooth one), 3 × 3 k-points centred on Γ, Gaussian smearing of 0.15 eV extrapolated to zero, and a dipole correction. Spin is collinear, with a free moment. Each site and saddle is converged to 0.03 eV/Å on DFT's own forces, and each saddle's DFT curvature along its path is negative or nearly zero, unless a doubt says otherwise. Forces had an SCF tolerance of 1e-6 eV an atom, which is looser than the default. Each energy had the default, and the program's search for lower electronic states.", "PBEsol": "Converged in the same way at its own lattice constant (-0.0%), with a cutoff of 420 eV. Its points began at r²SCAN+rVV10's, and it had no search of its own for other sites or paths.", "RPBE": "Converged in the same way at its own lattice constant (+1.7%), with a cutoff of 420 eV. Its points began at r²SCAN+rVV10's, and it had no search of its own for other sites or paths.", "search": "The learned potential PET-OMat-S v1.0.0, corrected to this case's 17 r²SCAN+rVV10 points, proposed the structures. From 6 unlike places it found 3 sites and traced 2 paths between sites, and 6 exchanges with one surface atom, of which DFT followed the lowest if it came within about 0.6 eV of the hops. Every energy here is DFT's, but which sites a saddle joins, and the stability of each point in other directions, rest on that corrected potential. An exchange that DFT didn't follow can still end far below the adatom's lowest site.", "left_out": "The energies have no zero-point or thermal part, and no spin–orbit coupling. The cell is neutral, and the surface has no defects but those named."}, "known_errors": ["Against 87 measured barriers on flat faces, mostly of metals, r²SCAN+rVV10's median error is 26% (0.08 eV), more often too high than too low, which misses our mark of 20%. Between cases that share an adatom or a substrate and differ by over 0.1 eV, it has the right order in 169 of 186 pairs, with a mean error of 47% of the mean difference. The measurements have errors too, and those of different laboratories sometimes differ severalfold. On the 67 that all three have, the median errors are 25% in r²SCAN+rVV10, 26% in PBEsol and 19% in RPBE.", "Against 26 measured adsorption energies of metal atoms, nearly all on metals, r²SCAN+rVV10's median error is 26% (0.53 eV; always guessing the measured median gives 15%), and it binds too strongly in 21. That misses our mark of 10%.", "A harder search from other starts, begun on another potential, was made for 24 random cases of this sort. It changed none of 31 barriers by over 0.03 eV, and 2 more had a value in only one of the searches. Rearranged structures are only met by chance, and it met one over 0.1 eV below the usual search's lowest in 1 of those cases. In one its lowest site was 1.6 eV (20%) higher.", "In 15 random cases on flat metals, two more layers with a finer k-mesh and more vacuum changed barriers by a mean of 0.01 eV (2% of their mean size) and at most 0.03 eV, and adsorption energies by a mean of 0.04 eV (1% or less of their mean size) and at most 0.14 eV. In 1 case the larger cell gave no barrier. In one more the two cells' lowest sites were unlike structures, 2.8 eV apart.", "In 11 random cases on flat metals, a wider cell changed barriers by a mean of 0.01 eV (3% of their mean size) and at most 0.07 eV, and adsorption energies by a mean of 0.04 eV (1% of their mean size) and at most 0.11 eV. In one more the two cells' lowest sites were unlike structures, 1.1 eV apart."], "meanings": "An adsorption energy is from the clean slab and the free atom, and is negative where the atom binds. A barrier for hopping is the highest saddle on the lowest route that was found from the adatom's lowest site to a copy of it, less that site's energy. A structure counts as rearranged, and not as a site, if an atom of the slab has left its place, or if the adatom lies over 2 Å below where it would touch the slab from above (by covalent radii).", "energies_eV": {"barrier for hopping, in the easiest direction": {"r²SCAN+rVV10": 0.022, "PBEsol": 0.061, "RPBE": 0.028}, "adsorption energy": {"r²SCAN+rVV10": -2.179, "PBEsol": -2.505, "RPBE": -1.872}}, "agreement_between_methods": ["The barrier for hopping spans 0.039 eV among these 3 methods, or 105% of their mean size.", "The adsorption energy spans 0.633 eV among these 3 methods, or 29% of their mean size.", "They agree on the sign of each energy that more than one of them gives."], "rates_per_second": {"about": "At 25, 100, 250 and 400 °C, for crossing one copy of that saddle from the site that its barrier counts from, by transition-state theory with no tunnelling or recrossing. Every method takes r²SCAN+rVV10's prefactors, which treat the adatom alone, on a held slab, as a quantum harmonic oscillator. The prefactors haven't been checked against measurements, and an error of 0.1 eV in a barrier changes a rate 49-fold at 25 °C and 5.6-fold at 400 °C.", "hopping, in the easiest direction": {"prefactor": "1.5e12, 1.5e12, 1.5e12, 1.5e12 (from vibrations of 1.3, 3.5 and 4.3 THz at the site, and 3.1 and 4.2 THz across the saddle)", "note": "The barrier is under 3 kT from 25 °C in r²SCAN+rVV10, PBEsol and RPBE. The motion is then no longer by separate hops, and the rate is only a scale.", "r²SCAN+rVV10": "6.6e11, 7.8e11, 9.5e11, 1.1e12", "PBEsol": "1.4e11, 2.3e11, 4.0e11, 5.4e11", "RPBE": "5.2e11, 6.5e11, 8.3e11, 9.5e11", "fastest_over_slowest": "4.6, 3.4, 2.4, 2"}}, "routes_in_r²SCAN+rVV10": {"barrier for hopping, in the easiest direction": "Routes of this height span the whole plane. On the corrected potential one of them has 4 moves, of 0.9, 0.9, 1.0 and 1.0 Å, and advances by (-1.6, 2.8) Å."}, "sites_and_saddles_in_r²SCAN+rVV10": {"lowest site": {"place": "a bridge", "nearest_neighbours_A": "2 Mg at 2.60, 1 Mg at 2.99, 1 Mg at 3.06", "height_over_the_clean_slab's_outermost_atom_A": 1.66, "most_displaced_atom_of_the_slab": "Mg, by 0.30 Å", "adatom's_Hirshfeld_moment_muB": 3.19, "cell's_moment_muB": 2.86, "change_in_the_work_function_eV": -0.14, "atoms_around_the_adatom_A": "Fe 0.00 0.00 0.00; Mg 1.76 -0.05 -1.92; Mg -1.76 -0.05 -1.91; Mg 0.00 2.58 -1.50; Mg 0.00 -2.65 -1.52; Mg 0.00 0.87 -4.34"}, "saddle of the hop": {"energy_over_the_lowest_site_eV": 0.022, "place": "0.3 Å from an fcc hollow (above no atom of the second layer)", "nearest_neighbours_A": "2 Mg at 2.63, 1 Mg at 2.74", "height_over_the_clean_slab's_outermost_atom_A": 1.71, "most_displaced_atom_of_the_slab": "Mg, by 0.22 Å", "adatom's_Hirshfeld_moment_muB": 3.23, "cell's_moment_muB": 2.91, "change_in_the_work_function_eV": -0.14, "adatom's_rough_share_of_the_motion_along_the_path": 0.69, "atoms_around_the_adatom_A": "Fe 0.00 0.00 0.00; Mg -1.70 0.66 -1.90; Mg 1.70 0.66 -1.90; Mg 0.00 -2.13 -1.73; Mg 0.00 3.31 -1.61; Mg -3.18 -2.12 -1.69; Mg 3.19 -2.12 -1.69"}, "other site 1": {"energy_over_the_lowest_site_eV": 0.011, "place": "an hcp hollow (above an atom of the second layer)", "nearest_neighbours_A": "3 Mg at 2.67", "height_over_the_clean_slab's_outermost_atom_A": 1.74, "most_displaced_atom_of_the_slab": "Mg, by 0.15 Å", "adatom's_Hirshfeld_moment_muB": 3.24, "cell's_moment_muB": 2.91, "change_in_the_work_function_eV": -0.15, "atoms_around_the_adatom_A": "Fe 0.00 0.00 0.00; Mg 0.00 1.91 -1.87; Mg 1.66 -0.96 -1.86; Mg -1.66 -0.96 -1.86; Mg 3.16 1.82 -1.71; Mg -3.16 1.82 -1.72; Mg 0.00 -3.66 -1.72"}}, "clean_surface": {"work_function_eV": {"r²SCAN+rVV10": 3.96, "PBEsol": 3.86, "RPBE": 3.73}}, "free_atom": {"moment_muB": {"r²SCAN+rVV10": 4.0, "PBEsol": 4.0, "RPBE": 4.0}}, "run_times": ["r²SCAN+rVV10 relaxation of a bulk metal in the DFT code (2 atoms): 15 s on 8 vCPUs (AMD EPYC).", "r²SCAN+rVV10 relaxation of a clean slab (64 atoms): 142 s on 16 vCPUs (AMD EPYC).", "search for sites and paths on the learned potential PET-OMat-S v1.0.0 (65 atoms): 87 s on 8 vCPUs (Intel Xeon).", "r²SCAN+rVV10 single points that steer the search in the DFT code, 5 runs (65 atoms): 15 to 18 s each on one H100.", "search for sites and paths on the learned potential PET-OMat-S v1.0.0, corrected to the DFT points so far, 3 runs (65 atoms): 179 to 357 s each on 8 vCPUs (AMD EPYC, Intel Xeon).", "r²SCAN+rVV10 points that settle a minimum, and its search for lower states, in the DFT code, 3 runs (65 atoms): 29 to 33 s each on one H100.", "r²SCAN+rVV10 points that settle a saddle, and its search for lower states, in the DFT code, 2 runs (65 atoms): 35 to 38 s each on one H100.", "r²SCAN+rVV10 single point of a clean slab, with the search for lower states, in the DFT code (64 atoms): 244 s on 16 vCPUs (AMD EPYC).", "r²SCAN+rVV10 states of a free atom in the DFT code (1 atoms): 74 s on 8 vCPUs (AMD EPYC).", "r²SCAN+rVV10 single points for the adatom's vibrations in the DFT code, 2 runs (65 atoms): 35 to 36 s each on one H100.", "PBEsol relaxation of a bulk metal in the DFT code (2 atoms): 7 s on 8 vCPUs (AMD EPYC).", "PBEsol relaxation of a clean slab, 2 runs (64 atoms): 26 to 138 s each on 16 vCPUs (AMD EPYC, Intel Xeon).", "PBEsol single point of a clean slab, with the search for lower states, in the DFT code (64 atoms): 162 s on 16 vCPUs (Intel Xeon).", "PBEsol states of a free atom in the DFT code (1 atoms): 20 s on 8 vCPUs (AMD EPYC).", "PBEsol points that settle a minimum, and its search for lower states, in the DFT code, 3 runs (65 atoms): 24 to 40 s each on one H100.", "PBEsol points that settle a saddle, and its search for lower states, in the DFT code, 2 runs (65 atoms): 40 s each on one H100.", "RPBE relaxation of a bulk metal in the DFT code (2 atoms): 7 s on 8 vCPUs (AMD EPYC).", "RPBE relaxation of a clean slab, 2 runs (64 atoms): 17 to 274 s each on 16 vCPUs (AMD EPYC, Intel Xeon).", "RPBE single point of a clean slab, with the search for lower states, in the DFT code (64 atoms): 136 s on 16 vCPUs (AMD EPYC).", "RPBE states of a free atom in the DFT code (1 atoms): 76 s on 8 vCPUs (AMD EPYC).", "RPBE points that settle a minimum, and its search for lower states, in the DFT code, 3 runs (65 atoms): 23 to 30 s each on one H100.", "RPBE points that settle a saddle, and its search for lower states, in the DFT code, 2 runs (65 atoms): 24 to 43 s each on one H100."]}